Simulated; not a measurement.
{"formula": "K2NaGaAs2", "space_group": "Ibam", "property": "lattice thermal conductivity", "of": {"temperature_K": 600}, "method": {"name": "the phonons' Boltzmann equation with three-phonon, four-phonon and isotope scattering, and wave-like tunnelling between branches, on forces from r²SCAN+rVV10", "program": "The DFT code, phono3py 4.13 and FourPhonon 1.3, with our own scripts for the force constants", "known_error": "In our tests near 300 K, some in PBEsol, crystals that were too anharmonic for this method or had imaginary modes came out at 0.3 to 4 times the measured value."}, "notes": ["Wavevectors q are in the reciprocal axes of the conventional cell. After ≡ comes the shortest equivalent one.", "The remaining notes are on the crystal's structure and ground state.", "The gap in r²SCAN+rVV10 is typically 20 to 30% too narrow, by our tests."], "caution": "Some of these results are doubtful; see the notes after them.", "structure": {"cell": {"a": 6.671, "b": 14.743, "c": 6.535}, "sites": [["K", "8j", 0.2401, 0.1727, 0], ["Na", "4a", 0, 0, 0.25], ["Ga", "4b", 0.5, 0, 0.25], ["As", "8j", 0.2032, 0.4046, 0]], "relaxed_in": "r²SCAN+rVV10", "starting_structure": "a measured one from the Crystallography Open Database"}, "values": {"conductivity_W_per_m_K": null}, "ground_state": {"method": "r²SCAN+rVV10", "program": "dft", "energy_above_hull_meV_per_atom": 0, "magnetic_order": "none"}, "notes_on_the_results": {"notes": ["The conductivity isn't settled, since in displacements as large as thermal motion's at 600 K the cubic forces are 35.4% of the harmonic ones, and we trust force constants of the lattice at rest only up to 30%. Its phonons' widths are on average 4.4% of their frequencies. The fitted force constants give no imaginary phonon.", "The solution itself came to 1.02 W/(m K), as a mean over directions. That and the figures below may be far off, and count as no values. In our tests, crystals that were too anharmonic mostly came out at 0.4 to 0.9 times their measured conductivities, but CuI at 4 times. The force constants were fitted to the forces in 118 randomly displaced supercells, with Born charges found by perturbation theory with r²SCAN.", "By direction, the solution came to 1.02 W/(m K) along a, 0.65 along b and 1.37 along c.", "The heat capacity is 1.53 MJ/(m³ K). In displacements as large as classical thermal motion's, the cubic forces are 35% of the harmonic ones. The strongest bonds set that figure, which says little of a loosely held atom. Over all the modes, most of which carry little heat, the phonons' widths are on average 4.4% of their frequencies. Four-phonon collisions make 15% of the scattering of those that carry the heat.", "Half of the heat is carried by phonons below 42 cm⁻¹, and nine tenths below 122, in a spectrum that reaches 235. Half is carried by free paths of over 9.0 nm, in modes that hold 1.4% of the heat capacity. Half is carried by phonons that are faster than 2.0 km/s, and half by those that live longer than 3.9 ps. These medians follow whichever modes still carry the heat, so more scattering can raise them. Those figures are of the mean over directions. In the worst one, half of the heat is carried by modes that hold 0.37% of the heat capacity, and the carriers' velocities have a median component that way of 1.3 km/s, and their lifetimes a median of 5.6 ps. In the best, those are 1.2%, 1.5 km/s and 3.6 ps.", "By frequency, in steps of 20 cm⁻¹ from zero, the shares of the heat are 18, 29, 23, 8, 4, 6, 3, 2 and 1%, with 5% above 180. By branch, counted from the lowest at each wavevector, the first 6 carry 26, 26, 24, 3, 1 and 1%, and the other 30 together 20%.", "These are the 8 modes with the largest shares of the heat on this mesh of 810 wavevectors, each with its number of equivalent wavevectors, its frequency, speed and lifetime, and their joint share: branch 3 at q = (1/9, 1/5, 1/9), ×8, 35 cm⁻¹, 3.6 km/s, 6.8 ps, 2.0%; branch 3 at q = (1/9, 0, 1/9), ×4, 32 cm⁻¹, 3.8 km/s, 9.1 ps, 1.7%; branch 2 at q = (0, 1/5, 0), ×2, 9 cm⁻¹, 1.9 km/s, 76 ps, 1.6%; branch 1 at q = (1/9, 0, 0), ×2, 12 cm⁻¹, 2.1 km/s, 48 ps, 1.6%; branch 3 at q = (0, 1/5, 1/9), ×4, 27 cm⁻¹, 3.7 km/s, 9.1 ps, 1.5%; branch 3 at q = (0, 0, 1/9), ×2, 24 cm⁻¹, 4.1 km/s, 12 ps, 1.5%; branch 3 at q = (1/9, 1/5, 0), ×4, 26 cm⁻¹, 3.4 km/s, 10 ps, 1.5%; branch 3 at q = (0, 1/5, 0), ×2, 16 cm⁻¹, 3.6 km/s, 20 ps, 1.4%. The modes nearest Γ also stand for the longer waves that the mesh misses, so their shares, and those of the lowest frequencies, depend on the mesh. The four-phonon rates are sampled at random, so the lifetime and share of a mode that is scattered mostly that way can be far off.", "It would be 18% higher without four-phonon scattering, the same with one isotope of each element, and 1% lower by relaxation times, which treat every collision as resisting the flow. Tunnelling between modes gives 18% of it, or 0.18 W/(m K), which is left out of the shares of the heat above. Our own correction for the longest sound waves, which phono3py's mesh samples poorly, gives 9% of the conductivity. In grains of 100 nm, whose walls scatter every phonon, it is 0.89 W/(m K), or 87% as much. That includes 0.18 W/(m K) of tunnelling, which was calculated again with the walls' scattering added to the modes' widths. Of the heat in those grains, tunnelling aside, half is carried below 47 cm⁻¹ and nine tenths below 130, and the lowest three branches carry 71%. With tunnelling, the conductivity within such a grain is 0.89 W/(m K) along a, 0.54 along b and 1.23 along c. Tunnelling isn't calculated again for the mean values without four-phonon scattering and with one isotope of each element, but is held at 0.18 W/(m K).", "By the fitted force constants, the lowest optical mode at Γ is 79 cm⁻¹, with 57% of its kinetic energy on K and 32% on As; and the lowest mode of the waves that double the cell, at the zone-boundary point q = (0, 0, 1) ≡ (0, 1, 0), is 30 cm⁻¹, moving the atoms mostly along c, with 53% of its kinetic energy on As, 27% on Ga and 12% on K. Under 40 cm⁻¹ the fit can be off by tens of cm⁻¹, and can hide a weak instability. A mode can be low because its atoms are heavy, so these shares needn't show which atom is held most loosely.", "At 600 K its phonons are strongly damped. Heat then also shifts their frequencies, which is left out, and can change the value by a third or more.", "A separate calculation of its harmonic spectrum, by frozen waves, found no imaginary mode at its own wavevectors."]}, "run_times": {"this_property": ["Drawing of randomly displaced supercells: 2 s on 4 vCPUs (AMD EPYC).", "r²SCAN+rVV10 single point, 26 runs: from 13 s (36 atoms, 6 k-points) to 3.0 min (60 atoms, 12 k-points) on 4 vCPUs, summing to 20 min.", "r²SCAN+rVV10 single point, 92 runs: from 6 s (48 atoms, 4 k-points) to 45 s (60 atoms, 6 k-points) on 16 vCPUs, summing to 22 min.", "r²SCAN+rVV10 single point, 4 runs (60 atoms, 2×2×2 k-mesh): 3 to 4 s each on one H100 GPU, summing to 13 s.", "r²SCAN DFPT permittivity and Born charges with their ground state (12 atoms, 75 k-points, further k-points of its own for the field's response): 4.5 min on 4 vCPUs (Intel Xeon Platinum 8488C).", "phono3py and FourPhonon, phonon Boltzmann transport with three-phonon scattering and randomly sampled four-phonon processes, after a fit of force constants to given forces (12 atoms, 810 three-phonon q-points): 5.0 min on 16 vCPUs (AMD EPYC).", "Together these used 8.9 vCPU-hours and 13 s of an H100."]}}